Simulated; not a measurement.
{"material": "amorphous SiO₂/largely crystalline HfO₂ with an oxide layer of 75% La and 25% P", "family": "dipole layers between amorphous silica and largely crystalline hafnia", "design": {"dopant": "La", "codopant": "P", "share": 25}, "added_cations_1e14_per_cm2": {"La": 5.44, "P": 1.81}, "method": "Learned potentials made this structure. NEP89 quenched the two films, and PET-MAD relaxed them, and then, with every mass set to 25 u, melted the middle of the stack at 5000 K, held it at 3200 K for 4.5 ps, cooled it to 1400 K in 9 ps and then to 100 K, and relaxed it. r²SCAN at 500 eV (PAW, Γ point, dipole correction) then relaxed it for up to 12 steps, towards 0.12 eV/Å. Atoms tagged 0 stayed where the potentials put them, and those tagged 2 moved as one body. The undoped stacks' and crystalline oxides' values were calculated beforehand in the DFT code, with the same PAW files. A threshold shift is the vacuum step of a blank, which is the same stack with a layer of HfO₂, less this stack's. In trials with P alone, no chain of bonds joined the silica to the hafnia in 3 of 16 cells. The shift of such a cell is that of two separate faces with the oxide between them, and not of a bonded gate stack.", "check_against_measurements": "This method missed its check: for six elements, differences between mean shifts were 0.32 V off, where 0.25 was allowed and predicting no change gives 0.44. That supports a large change's direction, and not its size. The other quantities are unchecked. No measured shift was compared for P.", "limits": "There is no silicon channel, gate metal or fixed charge, and the layer was put at the interface by hand. The potentials have no explicit long-range electrostatics. PET-MAD's energies favour large dipoles more than r²SCAN's do, so it probably exaggerates differences between layers. The slab's free faces can set its gap. The melt's height is fixed by an assumed volume for each oxide, which the added thickness mostly repeats.", "note": "This is one small glass. Its step scatters from glass to glass by 0.6 to 1.2 V, depending on the layer, so only the mean of many is a prediction. A state's shares are as the DFT code divides it among the atoms, and another division would give other shares.", "zero_of_the_shifts": "The blank only adds HfO₂ to HfO₂, which should shift nothing, yet its vacuum step lies 0.26 ± 0.05 V from that of the stack with no layer, for an unknown cause. So the zero of these shifts is unsure by about that much, and those from the blank were mostly more negative than the measured ones.", "threshold_shift_of_all_cells_V": {"mean": -0.515, "standard_error": 0.074, "cells": 128, "mean_from_the_stack_with_no_layer": -0.25}, "r2SCAN": {"vacuum_step_hafnia_less_silica_eV": -0.714, "slab_gap_eV": 3.813, "highest_filled_state_shares": {"O": 0.95, "Si": 0.0, "Hf": 0.03, "P": 0.0, "La": 0.02}, "lowest_empty_state_shares": {"O": 0.39, "Si": 0.0, "Hf": 0.6, "P": 0.0, "La": 0.0}, "threshold_shift_V": -0.988, "largest_force_left_eV_per_angstrom": 0.137, "dopants": {"La": {"effective_coordination_number": 5.6, "oxygen_bond_angstrom": 2.435, "share_of_its_oxygens_on_Si": 0.32, "share_of_its_oxygens_on_Hf": 0.55}, "P": {"effective_coordination_number": 3.98, "oxygen_bond_angstrom": 1.543, "share_of_its_oxygens_on_Si": 0.0, "share_of_its_oxygens_on_Hf": 0.38}}, "Si_O_Si_bridges": 45, "oxygens_on_one_Si": 6, "O_O_bonds": 0}, "structure_from_the_learned_potentials": {"cell_angstrom": [10.5, 10.5, 30.0], "elements": "O O O O O Si Si Si Si O Si Si O O O O O O O O Si Si O O Si Si O O O O Si O O Si Si O O Si O O Si Si Si Si O Si O O O O O O Si Si O O O Si O O O O O Si O O O O O Si O O Hf O Hf Hf Hf Hf O O O O O O O O O O O Hf O O O O O O O O O O O O O O Hf Hf Hf O O O O O Hf Hf Hf O O O O O Hf Hf Hf Hf Hf Hf O Hf O Hf Hf O O O O O Hf Hf O O Hf O O O O O O P O La La P O O O O O La La O La O O O O La", "tags": "0110100111100100111001010110001111000011111110111000011100000000001110012211112111212112212221211212122112122121212112121221222211221111212221121111111111111111111111", "positions_angstrom": [[1.5, 6.109, 8.77], [10.288, 2.954, 12.527], [9.696, 8.871, 12.078], [9.453, 1.032, 5.444], [9.677, 6.736, 10.131], [4.208, 8.184, 6.449], [9.647, 2.476, 6.238], [8.964, 6.089, 11.411], [0.545, 9.269, 11.319], [4.085, 9.801, 11.186], [7.265, 4.215, 9.733], [3.072, 6.487, 8.637], [7.533, 4.379, 8.14], [0.572, 0.923, 13.863], [8.498, 3.562, 5.825], [2.8, 2.696, 7.763], [2.331, 1.747, 10.054], [1.499, 4.141, 11.167], [4.122, 8.058, 13.342], [9.347, 2.106, 7.802], [7.524, 4.675, 6.553], [0.642, 4.36, 12.555], [7.769, 8.031, 7.882], [3.973, 3.665, 10.741], [6.704, 9.218, 7.912], [0.3, 7.21, 9.104], [7.815, 6.88, 12.227], [3.265, 4.152, 5.678], [8.193, 6.123, 6.169], [9.105, 8.671, 5.642], [2.594, 2.943, 11.124], [3.182, 10.442, 13.629], [8.902, 0.616, 9.944], [7.75, 1.302, 10.866], [9.963, 10.041, 5.955], [0.976, 9.902, 5.436], [5.645, 8.907, 6.727], [2.952, 1.328, 8.627], [6.399, 0.403, 11.039], [2.594, 2.244, 12.603], [4.562, 5.192, 10.903], [3.368, 9.199, 12.551], [10.249, 1.357, 12.474], [2.259, 1.272, 13.855], [10.081, 5.585, 12.473], [2.338, 2.895, 6.206], [8.595, 1.126, 12.302], [3.682, 6.376, 10.168], [5.954, 5.065, 10.081], [3.351, 7.867, 7.802], [0.69, 3.065, 6.074], [9.98, 10.101, 7.577], [4.397, 5.188, 6.316], [5.139, 10.324, 10.091], [5.863, 9.114, 9.303], [4.774, 5.466, 12.477], [5.934, 4.643, 6.113], [2.359, 10.478, 6.051], [3.961, 5.355, 7.885], [3.424, 9.337, 5.629], [2.252, 0.192, 7.683], [2.692, 1.472, 5.456], [4.458, 0.77, 8.891], [8.807, 7.499, 6.775], [10.143, 7.243, 7.639], [4.354, 6.725, 5.702], [0.759, 8.64, 9.794], [8.385, 4.719, 10.76], [7.217, 2.637, 10.166], [9.003, 0.622, 8.359], [7.481, 0.161, 7.929], [1.86, 8.747, 12.133], [4.001, 4.979, 24.136], [5.151, 3.228, 24.56], [8.623, 2.869, 17.909], [7.492, 10.348, 18.937], [2.765, 6.362, 18.207], [2.162, 9.737, 19.168], [10.401, 3.238, 24.564], [2.889, 4.442, 17.174], [3.469, 7.986, 19.333], [1.401, 5.08, 19.083], [2.709, 3.236, 24.511], [2.452, 10.143, 17.263], [5.471, 4.98, 22.747], [0.684, 8.407, 18.902], [5.837, 3.361, 20.858], [5.47, 8.481, 22.744], [10.397, 10.237, 24.559], [10.37, 5.124, 20.419], [7.956, 10.236, 24.51], [7.998, 8.485, 22.553], [5.472, 1.483, 22.742], [6.239, 10.395, 20.875], [2.706, 10.233, 24.507], [1.008, 10.092, 20.983], [5.627, 6.65, 20.961], [2.75, 1.488, 22.552], [6.525, 8.504, 19.199], [2.748, 8.487, 22.547], [3.323, 3.229, 20.216], [5.148, 10.232, 24.557], [5.146, 6.73, 24.559], [6.823, 4.036, 17.776], [4.921, 3.928, 17.088], [1.336, 10.238, 23.034], [4.842, 1.653, 20.018], [7.999, 4.984, 22.555], [10.397, 6.734, 24.56], [2.64, 7.143, 16.501], [7.954, 6.738, 24.51], [4.587, 5.389, 18.84], [6.59, 3.232, 23.035], [10.175, 8.348, 20.599], [1.34, 3.238, 23.036], [9.132, 4.59, 18.936], [1.169, 1.178, 19.06], [8.001, 1.487, 22.554], [8.925, 0.645, 17.706], [7.958, 3.235, 24.511], [4.466, 4.784, 20.812], [3.999, 8.481, 24.133], [9.249, 8.485, 24.138], [10.223, 1.295, 20.527], [6.586, 6.732, 23.035], [9.252, 4.984, 24.139], [2.705, 6.737, 24.503], [4.004, 1.482, 24.135], [1.021, 6.745, 21.02], [1.949, 3.144, 18.48], [6.587, 10.233, 23.034], [0.22, 8.487, 22.748], [6.076, 1.197, 18.543], [9.042, 9.997, 20.26], [8.851, 9.281, 15.375], [3.85, 2.199, 18.028], [9.253, 1.487, 24.139], [5.08, 8.638, 20.499], [0.222, 1.49, 22.748], [2.75, 4.982, 22.55], [1.334, 6.736, 23.031], [0.157, 2.838, 17.408], [0.536, 0.437, 11.387], [0.22, 4.986, 22.746], [3.831, 10.414, 20.137], [9.008, 6.746, 20.38], [5.046, 5.228, 15.585], [6.915, 2.181, 14.927], [1.579, 4.674, 13.794], [7.754, 9.23, 13.129], [3.11, 6.181, 14.491], [7.683, 8.559, 16.118], [6.709, 0.76, 14.408], [0.518, 3.203, 20.868], [6.862, 7.902, 14.945], [8.563, 2.03, 19.731], [8.147, 7.455, 17.068], [4.427, 0.388, 16.357], [0.265, 0.578, 16.481], [6.797, 9.59, 16.874], [7.29, 6.168, 18.875], [5.594, 2.43, 15.802], [6.952, 3.264, 13.847], [8.134, 2.372, 15.852], [2.545, 1.667, 15.365], [6.595, 5.564, 13.863]]}, "structure_after_r2SCAN": {"cell_angstrom": [10.5, 10.5, 30.0], "elements": "O O O O O Si Si Si Si O Si Si O O O O O O O O Si Si O O Si Si O O O O Si O O Si Si O O Si O O Si Si Si Si O Si O O O O O O Si Si O O O Si O O O O O Si O O O O O Si O O Hf O Hf Hf Hf Hf O O O O O O O O O O O Hf O O O O O O O O O O O O O O Hf Hf Hf O O O O O Hf Hf Hf O O O O O Hf Hf Hf Hf Hf Hf O Hf O Hf Hf O O O O O Hf Hf O O Hf O O O O O O P O La La P O O O O O La La O La O O O O La", "tags": "0110100111100100111001010110001111000011111110111000011100000000001110012211112111212112212221211212122112122121212112121221222211221111212221121111111111111111111111", "positions_angstrom": [[1.5, 6.109, 8.77], [10.166, 2.852, 12.524], [9.668, 8.73, 11.99], [9.453, 1.032, 5.444], [9.682, 6.594, 10.059], [4.208, 8.184, 6.449], [9.647, 2.476, 6.238], [8.907, 5.947, 11.281], [0.523, 9.207, 11.31], [4.007, 9.828, 11.167], [7.214, 4.092, 9.689], [3.072, 6.487, 8.637], [7.533, 4.379, 8.14], [0.476, 0.792, 13.781], [8.498, 3.562, 5.825], [2.8, 2.696, 7.763], [2.298, 1.706, 10.048], [1.312, 4.05, 11.089], [4.165, 8.215, 13.394], [9.347, 2.106, 7.802], [7.524, 4.675, 6.553], [0.509, 4.271, 12.514], [7.769, 8.031, 7.882], [3.838, 3.681, 10.75], [6.704, 9.218, 7.912], [0.3, 7.176, 9.093], [7.656, 6.708, 11.927], [3.265, 4.152, 5.678], [8.193, 6.123, 6.169], [9.105, 8.671, 5.642], [2.477, 2.919, 11.116], [3.093, 10.522, 13.644], [8.873, 0.613, 9.937], [7.684, 1.238, 10.868], [9.963, 10.041, 5.955], [0.976, 9.902, 5.436], [5.645, 8.907, 6.727], [2.952, 1.328, 8.627], [6.365, 0.305, 11.014], [2.461, 2.254, 12.616], [4.536, 5.156, 10.847], [3.328, 9.27, 12.57], [10.154, 1.252, 12.419], [2.098, 1.304, 13.882], [9.897, 5.463, 12.469], [2.338, 2.895, 6.206], [8.524, 0.98, 12.281], [3.688, 6.38, 10.156], [5.908, 4.944, 10.023], [3.351, 7.867, 7.802], [0.69, 3.065, 6.074], [9.98, 10.101, 7.577], [4.397, 5.188, 6.316], [5.093, 10.291, 10.077], [5.823, 9.082, 9.282], [4.824, 5.464, 12.391], [5.934, 4.643, 6.113], [2.359, 10.478, 6.051], [3.961, 5.355, 7.885], [3.424, 9.337, 5.629], [2.252, 0.192, 7.683], [2.692, 1.472, 5.456], [4.458, 0.77, 8.891], [8.807, 7.499, 6.775], [10.143, 7.243, 7.639], [4.354, 6.725, 5.702], [0.766, 8.576, 9.796], [8.381, 4.529, 10.69], [7.111, 2.519, 10.087], [9.003, 0.622, 8.359], [7.481, 0.161, 7.929], [1.839, 8.746, 12.167], [3.995, 4.297, 23.575], [5.145, 2.546, 24.0], [8.382, 2.235, 17.409], [7.385, 9.717, 18.482], [2.454, 5.919, 17.864], [2.205, 9.167, 18.626], [10.395, 2.556, 24.004], [2.773, 4.113, 16.544], [3.408, 7.425, 18.927], [1.124, 4.355, 18.37], [2.703, 2.554, 23.951], [2.521, 9.618, 16.748], [5.465, 4.297, 22.186], [0.847, 7.634, 18.328], [5.687, 2.719, 20.278], [5.464, 7.799, 22.184], [10.391, 9.555, 23.999], [10.297, 4.399, 19.865], [7.949, 9.553, 23.95], [7.991, 7.803, 21.992], [5.466, 0.8, 22.181], [6.328, 9.62, 20.372], [2.7, 9.55, 23.947], [1.013, 9.446, 20.4], [5.652, 5.999, 20.419], [2.744, 0.806, 21.992], [6.376, 7.862, 18.6], [2.742, 7.804, 21.987], [3.154, 2.709, 19.604], [5.142, 9.549, 23.996], [5.14, 6.047, 23.999], [6.64, 3.5, 17.34], [4.77, 3.569, 16.609], [1.33, 9.556, 22.474], [4.616, 1.216, 19.331], [7.993, 4.302, 21.994], [10.391, 6.052, 24.0], [2.567, 6.82, 16.228], [7.948, 6.056, 23.95], [4.37, 4.874, 18.372], [6.583, 2.55, 22.474], [10.249, 7.658, 20.011], [1.333, 2.556, 22.476], [8.925, 3.87, 18.532], [1.047, 0.557, 18.414], [7.995, 0.805, 21.993], [8.669, 0.125, 17.091], [7.952, 2.553, 23.951], [4.332, 4.172, 20.278], [3.992, 7.798, 23.572], [9.243, 7.802, 23.578], [10.183, 0.65, 19.952], [6.579, 6.049, 22.475], [9.246, 4.302, 23.578], [2.698, 6.054, 23.943], [3.998, 0.799, 23.575], [1.093, 6.008, 20.415], [1.78, 2.589, 17.459], [6.581, 9.551, 22.474], [0.214, 7.804, 22.188], [5.989, 0.593, 17.998], [9.113, 9.253, 19.522], [8.824, 8.794, 14.995], [3.839, 1.766, 17.463], [9.246, 0.805, 23.579], [5.055, 7.995, 19.999], [0.216, 0.808, 22.188], [2.744, 4.299, 21.99], [1.328, 6.053, 22.471], [-0.138, 2.247, 16.804], [0.477, 0.366, 11.328], [0.214, 4.303, 22.186], [3.858, 9.865, 19.564], [9.037, 6.111, 19.847], [5.139, 4.933, 15.199], [6.608, 1.784, 14.388], [1.493, 4.624, 13.691], [7.583, 8.925, 12.821], [3.198, 6.043, 14.257], [7.694, 8.012, 15.728], [6.434, 0.292, 14.064], [0.388, 2.518, 20.393], [6.927, 7.329, 14.558], [8.464, 1.288, 19.224], [8.225, 6.98, 16.703], [4.543, -0.154, 15.935], [0.092, -0.154, 16.105], [6.715, 8.997, 16.408], [7.216, 5.578, 18.434], [5.29, 2.078, 15.218], [6.612, 2.714, 13.177], [7.819, 2.092, 15.279], [2.204, 1.657, 15.426], [6.762, 5.073, 13.59]]}, "run_times": ["melt and quench of 2 cells with the learned potential PET-MAD, 64 runs (166 atoms): 2,518 to 6,995 s each on 4 vCPUs (AMD EPYC, Intel Xeon).", "r²SCAN relaxation, 128 runs (166 atoms): 120 to 967 s each on 16 vCPUs (AMD EPYC, Intel Xeon).", "HSE06 single point, 4 runs (166 atoms): 465 to 1,938 s each on 16 vCPUs (AMD EPYC, Intel Xeon)."]}